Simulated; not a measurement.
{"formula": "BiScS2", "space_group": "P2/c", "property": "plasma frequency and Fermi velocity", "method": {"name": "r²SCAN+rVV10", "program": "The DFT code and BoltzTraP2 26.3.1", "known_error": "In our tests on 28 metals, its plasma frequencies missed the measured ones by 13% in the median and were mostly too high, most of all in the magnets Fe and FeSn, at 1.7 and 2.6 times the measured."}, "notes": ["BoltzTraP2 interpolated the bands from 1514 irreducible k-points. The sums over the Fermi surface are at 300 K, without spin–orbit coupling. The plasma frequency is Drude's, unscreened. All electrons are taken to have one mean free path λ, which isn't calculated. Correlations that make electrons heavier are left out."], "structure": {"cell": {"a": 8.655, "b": 3.657, "c": 6.367, "beta": 104.25}, "sites": [["Bi", "2e", 0, 0.1797, 0.25], ["Sc", "2f", 0.5, 0.7474, 0.25], ["S", "4g", 0.3295, 0.2452, 0.3602]], "relaxed_in": "r²SCAN+rVV10", "starting_structure": "a calculated one from the Alexandria database"}, "values": {"plasma_frequency_eV": 4.18, "rms_fermi_velocity_1e5_m_per_s": 11.5, "resistivity_times_mean_free_path_1e-16_ohm_m2": 32.6, "lowest_plasma_frequency_eV": 0.8, "highest_plasma_frequency_eV": 5.33, "resistivity_times_mean_free_path_along_best_axis_1e-16_ohm_m2": 20.3, "resistivity_times_mean_free_path_along_worst_axis_1e-16_ohm_m2": 807}, "ground_state": {"method": "r²SCAN+rVV10", "program": "dft", "energy_above_hull_meV_per_atom": 41, "magnetic_order": "none"}, "notes_on_the_results": {"notes": ["The plasma frequency is 5.33 eV along c, 4.84 along b and 0.80 normal to the bc plane, with a root mean square of 4.18. On their own k-mesh, these sums have 0.12 states per eV and atom at the Fermi level.", "The resistivity times λ is 20.3 × 10⁻¹⁶ Ω m² along c, 24.0 along b and 807 normal to the bc plane, with a harmonic mean of 32.6.", "The remaining notes are on the crystal's structure and ground state.", "The crystal's relaxation began in space group P-1 with 8 atoms in the primitive cell, and ended within 0.03 Å of the higher symmetry of space group P2/c."]}, "run_times": {"this_property": ["r²SCAN+rVV10 single point with band energies, 5 runs (8 atoms, 216 k-points): from 10 s (bands at 320 k-points) to 34 s (bands at 1,514 k-points) on 16 vCPUs (AMD EPYC), summing to 92 s.", "BoltzTraP2, band interpolation and Boltzmann transport, 3 runs (8 atoms, 3 bands): from 6 s (211 irreducible k-points) to 10 s (1,514 irreducible k-points) on 4 vCPUs (Intel Xeon), summing to 22 s.", "Together these used 26 vCPU-minutes."]}}